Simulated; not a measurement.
{"series": "Core levels of the products of the adsorption of chlorinating gases on Si(111), with one H on each top Si atom", "what_changes": "the gas", "about": "These values are gathered from the members' own records, and the series may have further members that aren't given here. A pair of members is compared in the methods that have both. The methods disagree on it if two put it in opposite orders, each by more than any stated margin, and it's otherwise too close to tell if one is within that margin. Signs are counted likewise. A percentage is null where the mean size is within the margin. Agreement between methods doesn't show that they're right.", "quantities": [{"quantity": "Cl 2p3/2 binding energy from the clean face's vacuum level, in eV", "methods_and_checks": ["Plane-wave PAW DFT in VASP 6.6.1, as the difference of total energies with and without a core hole, corrected on a surface for the hole's periodic images. Each functional takes the same structure, which r²SCAN+rVV10 in our DFT code relaxed, mostly from a learned potential's proposal. Each element's binding energies are tied to one measured line, so the functionals' agreement on their size shows little, and it's their changes between members that test them. The runs have a frozen core, and on our test molecules r²SCAN's 2p shifts of Al, Si, P and S were on average 6 to 7% larger than all-electron PySCF's, by up to 0.6 eV, and some metals' were off by as large a share or more. A small shift whose initial- and final-state parts nearly cancel can be off by a larger one. A member with unlike atoms of an element gives the sort that its note names. Unless the quantity names an element, that atom can be of another element from one member to the next, as the one that binds comes first. Outside metals each face has its own zero, its vacuum level, so a change of binding energy between faces includes that of their potentials, and spectra wouldn't show it as it stands. Members can differ in their site and coverage, and their own records have the known errors."], "members": [{"member": "Cl2", "note": "2p3/2 of Cl, bonded to Si of the surface", "r²SCAN": 203.6, "HSE06": 203.56, "PBEsol": 203.61}, {"member": "SOCl2", "note": "2p3/2 of Cl, bonded to Si of the surface; its sort is unchecked against measurements", "r²SCAN": 204.03, "HSE06": 204.01, "PBEsol": 204.0}], "agreement": {"margin": 0.1, "all methods": {"on_each_member's_sign": {"agree": 2, "disagree": 0}, "on_each_pair's_order": {"agree": 1, "disagree": 0}}, "HSE06 against r²SCAN": {"on_each_member's_sign": {"agree": 2, "disagree": 0}, "on_each_pair's_order": {"agree": 1, "disagree": 0}, "mean_difference": -0.03, "mean_absolute_difference_as_percent_of_the_mean_size": 0.0, "mean_absolute_difference_in_changes_between_members_as_percent_of_their_mean_size": 4.7}, "PBEsol against r²SCAN": {"on_each_member's_sign": {"agree": 2, "disagree": 0}, "on_each_pair's_order": {"agree": 1, "disagree": 0}, "mean_difference": -0.01, "mean_absolute_difference_as_percent_of_the_mean_size": 0.0, "mean_absolute_difference_in_changes_between_members_as_percent_of_their_mean_size": 9.3}}}, {"quantity": "shift of the named atom's line from the free molecule's, in eV", "methods_and_checks": ["Plane-wave PAW DFT in VASP 6.6.1, as the difference of total energies with and without a core hole, corrected on a surface for the hole's periodic images. Each functional takes the same structure, which r²SCAN+rVV10 in our DFT code relaxed, mostly from a learned potential's proposal. Each element's binding energies are tied to one measured line, so the functionals' agreement on their size shows little, and it's their changes between members that test them. The runs have a frozen core, and on our test molecules r²SCAN's 2p shifts of Al, Si, P and S were on average 6 to 7% larger than all-electron PySCF's, by up to 0.6 eV, and some metals' were off by as large a share or more. A small shift whose initial- and final-state parts nearly cancel can be off by a larger one. A member with unlike atoms of an element gives the sort that its note names. Unless the quantity names an element, that atom can be of another element from one member to the next, as the one that binds comes first. Outside metals each face has its own zero, its vacuum level, so a change of binding energy between faces includes that of their potentials, and spectra wouldn't show it as it stands. Members can differ in their site and coverage, and their own records have the known errors."], "members": [{"member": "Cl2", "note": "2p3/2 of Cl, bonded to Si of the surface; counted from free Cl2's Cl bonded to Cl", "r²SCAN": -4.32, "HSE06": -4.33, "PBEsol": -4.3}, {"member": "SOCl2", "note": "2p3/2 of Cl, bonded to Si of the surface; counted from free SOCl2's Cl bonded to S; its sort is unchecked against measurements", "r²SCAN": -2.4, "HSE06": -2.44, "PBEsol": -2.42}], "agreement": {"margin": 0.1, "all methods": {"on_each_member's_sign": {"agree": 2, "disagree": 0}, "on_each_pair's_order": {"agree": 1, "disagree": 0}}, "HSE06 against r²SCAN": {"on_each_member's_sign": {"agree": 2, "disagree": 0}, "on_each_pair's_order": {"agree": 1, "disagree": 0}, "mean_difference": -0.025, "mean_absolute_difference_as_percent_of_the_mean_size": 0.7, "mean_absolute_difference_in_changes_between_members_as_percent_of_their_mean_size": 1.6}, "PBEsol against r²SCAN": {"on_each_member's_sign": {"agree": 2, "disagree": 0}, "on_each_pair's_order": {"agree": 1, "disagree": 0}, "mean_difference": 0.0, "mean_absolute_difference_as_percent_of_the_mean_size": 0.6, "mean_absolute_difference_in_changes_between_members_as_percent_of_their_mean_size": 2.1}}}, {"quantity": "shift from the substrate's own line, of a surface atom that the species has changed, in eV", "methods_and_checks": ["Plane-wave PAW DFT in VASP 6.6.1, as the difference of total energies with and without a core hole, corrected on a surface for the hole's periodic images. Each functional takes the same structure, which r²SCAN+rVV10 in our DFT code relaxed, mostly from a learned potential's proposal. Each element's binding energies are tied to one measured line, so the functionals' agreement on their size shows little, and it's their changes between members that test them. The runs have a frozen core, and on our test molecules r²SCAN's 2p shifts of Al, Si, P and S were on average 6 to 7% larger than all-electron PySCF's, by up to 0.6 eV, and some metals' were off by as large a share or more. A small shift whose initial- and final-state parts nearly cancel can be off by a larger one. A member with unlike atoms of an element gives the sort that its note names. Unless the quantity names an element, that atom can be of another element from one member to the next, as the one that binds comes first. Outside metals each face has its own zero, its vacuum level, so a change of binding energy between faces includes that of their potentials, and spectra wouldn't show it as it stands. Members can differ in their site and coverage, and their own records have the known errors."], "members": [{"member": "Cl2", "note": "2p3/2 of surface Si bonded to 2 Si, and to 2 Cl of the species", "r²SCAN": 1.93, "HSE06": 1.95, "PBEsol": 1.75}, {"member": "SOCl2", "note": "2p3/2 of surface Si bonded to 2 Si, and to O and Cl of the species; its sort is unchecked against measurements", "r²SCAN": 1.91, "HSE06": 1.94, "PBEsol": 1.72}], "agreement": {"margin": 0.1, "all methods": {"on_each_member's_sign": {"agree": 2, "disagree": 0}, "on_each_pair's_order": {"agree": 0, "disagree": 0, "too_close_to_tell": 1}}, "HSE06 against r²SCAN": {"on_each_member's_sign": {"agree": 2, "disagree": 0}, "on_each_pair's_order": {"agree": 0, "disagree": 0, "too_close_to_tell": 1}, "mean_difference": 0.025, "mean_absolute_difference_as_percent_of_the_mean_size": 1.3, "mean_absolute_difference_in_changes_between_members_as_percent_of_their_mean_size": null}, "PBEsol against r²SCAN": {"on_each_member's_sign": {"agree": 2, "disagree": 0}, "on_each_pair's_order": {"agree": 0, "disagree": 0, "too_close_to_tell": 1}, "mean_difference": -0.185, "mean_absolute_difference_as_percent_of_the_mean_size": 9.6, "mean_absolute_difference_in_changes_between_members_as_percent_of_their_mean_size": null}}}]}